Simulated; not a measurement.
{"formula": "YRh3B", "space_group": "Pm-3m", "property": "surface energy and work function", "of": {"face": "(1 1 0)", "termination": "half a plane of Rh, with YRhB at 1.48 Å beneath it as cut"}, "method": {"name": "r²SCAN on a slab", "program": "dft", "known_error": "In our r²SCAN tests, work functions were 0.2 eV too low on average and up to 0.7 (37 faces of 16 crystals), and five elements' mean surface energies within 21% of measurement; compounds' are untested."}, "notes": ["The surface stress is rough: in our test on one face of a metal, it went from 0.8 to 1.9 N/m with the mesh and the thickness.", "The cut leaves half of one plane on each side, and a face that ends in a whole plane can have very different values.", "The cut breaks 24.3 Rh–Rh (2.95 Å), 24.3 Y–Rh (2.95 Å) and 8.1 Rh–B (2.09 Å) bonds per nm², for the two new faces together.", "The slab is bare and stoichiometric. A learned potential (PET-OMat) chose its cut and starting positions, from which r²SCAN relaxed it. A reconstruction may have been missed, and no other thickness was tried."], "caution": "Some of these results are doubtful; see the notes after them.", "structure": {"cell": {"a": 4.175}, "sites": [["Y", "1a", 0, 0, 0], ["Rh", "3c", 0, 0.5, 0.5], ["B", "1b", 0.5, 0.5, 0.5]], "relaxed_in": "r²SCAN", "starting_structure": "a measured one from the Crystallography Open Database", "slab": {"atoms": 40, "thickness_A": 11.8, "surface_cell": {"a": 5.9, "b": 8.35, "gamma": 90.0}}}, "values": {"surface_energy_J_per_m2": 2.22, "work_function_eV": 4.01, "tensile_surface_stress_averaged_over_directions_N_per_m": 2.1, "outer_atoms_move_out_from_slab_middle_A": {"Rh": -0.2}}, "ground_state": {"method": "r²SCAN", "program": "dft", "energy_above_hull_meV_per_atom": 0, "magnetic_order": "ferromagnetic", "kind_of_order_is_decided_in_this_method": false}, "notes_on_the_results": {"notes": ["The slab loses the crystal's weak moments, of up to 0.19 μB, so its energy is counted from the crystal without them. A run can lose moments even where they would lower its energy, so a slab with moments may be lower.", "Another cut of this face gives 2.26 J/m², as the mean of its two sides.", "The remaining notes are on the crystal's structure and ground state.", "The magnetic order is undecided, since the lowest states are too close to rank with confidence. DFT often gives a metal weak moments that the real one lacks, so this one's may not be real."]}, "run_times": {"this_property": ["The learned potential PET-OMat, first guess at the structure, which DFT may not use (5 atoms): 6 s on 4 vCPUs (Intel Xeon).", "The learned potential PET-OMat, screening and relaxations of candidate slabs, 3 runs (at most 96 atoms): from 30 s (1 face) to 1.9 min (7 faces) on 16 vCPUs, summing to 3.0 min.", "r²SCAN relaxation in a fixed cell, 6 runs (spin-polarised, cell with vacuum, 5 steps): from 24 s (15 atoms, 81 k-points) to 2.0 min (50 atoms, 28 k-points) on 16 vCPUs (AMD EPYC), summing to 7.8 min.", "r²SCAN single point, 5 runs (cell with vacuum): from 22 s (15 atoms, 169 k-points, spin-polarised) to 2.5 min (50 atoms, 60 k-points, spin-polarised) on 16 vCPUs (AMD EPYC), summing to 5.5 min.", "r²SCAN single point, 6 runs: from 17 s (5 atoms, 2,704 k-points, spin-polarised) to 5.2 min (10 atoms, 1,620 k-points, spin-polarised) on 4 vCPUs, summing to 9.8 min.", "Together these used 5.0 vCPU-hours.", "These runs were for 5 cuts of its faces together."]}}